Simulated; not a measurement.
{"formula": "CsLiCN2", "space_group": "P2/c", "property": "point defect", "of": {"defect": "Cs vacancy"}, "method": {"name": "r²SCAN supercell at one k-point, searched from several starting structures in PBEsol, corrected for its size, and set against HSE06's band edges", "program": "VASP 6.6.1, with our DFT code for the band edges and the permittivity, and pydefect 0.10.1 for the correction", "known_error": "This sort of defect wasn't checked systematically, but donors' levels deeper than 0.1 eV were 0.4 eV from measured ones on average, and anion vacancies' 0.6 eV, and localised holes were up to 0.8 eV too deep; formation energies were 0.5 eV off for Schottky and Frenkel pairs, nearly all in halides, and a like calculation of neutral oxygen vacancies was 0.8 eV off."}, "notes": ["Charges from +1 to −1 were calculated, in a supercell of 60 atoms whose images lie 10.2 Å apart. There, at one mean-value k-point, away from Γ, VASP relaxed five defect structures with PBEsol, and then, with r²SCAN, the best at each charge that the defect held. A relaxation stops, often at its first step in the second functional, once it is predicted to gain under 4 meV more in the first or 8 meV in the second, and that gain is counted. One that runs out of steps may have up to 50 meV left. The size correction (after Kumagai and Oba) uses a static permittivity of 9 to 49 by axis.", "The remaining notes are on the crystal's structure and ground state.", "The gap in r²SCAN is typically 20 to 30% too narrow, by our tests."], "caution": "Some of these results are doubtful; see the notes after them.", "values": {"host_band_gap_eV": 4.01, "stable_charges": [0, -1], "further_charges_may_be_stable": true, "transition_levels": [{"charges": "0/-1", "above_valence_band_eV": 0.73, "below_conduction_band_eV": 3.28, "kind": "hole localised at the defect"}], "formation_energy_with_fermi_level_at_valence_band_top_eV": {"0": 1.82, "-1": 2.56}, "formation_energy_with_fermi_level_in_mid_gap_eV": 0.55, "growth_for_these_energies": {"favours_the_defect": "most", "chemical_potentials_from_elements_at_0_K_eV": {"Cs": -0.36}, "in_equilibrium_with": ["the phases into which the crystal would decompose, in its place", "N₂ gas at 1000 K and 1 bar", "solid Cs₂CN₂ from the Materials Project", "solid CsC₈ from the Materials Project"]}, "opposite_growth": {"chemical_potentials_from_elements_at_0_K_eV": {"Cs": 0.0}, "in_equilibrium_with": ["the phases into which the crystal would decompose, in its place", "elemental Cs"], "adds_to_formation_energy_eV": 0.36}, "unpaired_electrons": {"0": 1, "-1": 0}, "capture_of_a_carrier": {"charge_before": 0, "captures": "electron", "zero_phonon_line_eV": 3.28, "relaxation_energy_eV": 0.81, "mean_phonon_energy_meV": 59, "huang_rhys_factor": 13.7, "classical_barrier_to_nonradiative_capture_eV": 1.91, "emission_peak_if_radiative_eV": 2.48, "emission_width_at_300_K_eV": 0.57}}, "structure": {"cell": {"a": 6.224, "b": 4.709, "c": 5.969, "beta": 112.86}, "sites": [["Cs", "2e", 0, 0.2414, 0.25], ["Li", "2f", 0.5, 0.9938, 0.25], ["C", "2b", 0.5, 0.5, 0], ["N", "4g", 0.377, 0.2849, 0.9515]], "relaxed_in": "r²SCAN", "starting_structure": "a calculated one from the Alexandria database"}, "ground_state": {"method": "r²SCAN", "program": "our DFT code", "energy_above_hull_meV_per_atom": 51, "magnetic_order": "none"}, "notes_on_the_results": {"notes": ["Aligned by the mean electrostatic potential, HSE06's valence-band top lies 0.50 eV below r²SCAN's, and its conduction-band bottom 0.13 eV above r²SCAN's, whose gap is 3.38 eV with the supercell's settings. Unless it is said below, a deep level stays put while those edges move, so its depth changes by that edge's shift.", "At the level (0/−1) the hole is localised on and around one N (one with 1 C, 3 Cs and 2 Li neighbours). Its energy is taken from the orbital that it empties, in the distorted cell with that orbital filled, since r²SCAN would spread it out, and moves with the valence-band top from r²SCAN to HSE06. It isn't known whether the defect can turn positive, since no starting structure put a second hole into the first one's distortion.", "At a charge of −1, its 8 nearest N (at first 3.12 to 3.59 Å away) move about 0.05 Å outwards, its 2 nearest C (at first 3.13 Å away) move by under 0.05 Å on average, its 4 nearest Li (at first 3.32 to 3.55 Å away) move about 0.05 Å inwards, and its 2 nearest Cs (at first 3.75 Å away) move about 0.5 Å inwards. At a charge of 0 the defect has the localised hole. 38% of its orbital is on one N, with 37% on another N nearby. The first N's bond to C, of 1.24 Å, hardly changes, its 2 bonds to Li, of 2.09 Å, lengthen by 0.11 Å, and its 3 bonds to Cs, of 3.13 to 3.58 Å, lengthen by between 0.08 and 0.11 Å.", "These energies put the crystal 51 meV per atom above its competing phases of other formulas, so it is taken as level with them, which narrows the chemical potentials' range or fixes them.", "At a charge of 0 the defect can capture an electron from the conduction-band bottom, which frees 3.28 eV. The atoms then move, by 3.6 amu^½ Å in mass-weighted distance, and give 0.81 eV to phonons, so the emission peaks at 2.48 eV. Of that relaxation, 0.47 eV is the correction for the cell's size, mostly for the ions' polarisation beyond it. The motion and its forces are only those within the cell. By the forces that set off that motion, the phonons' mean energy is 59 meV, and so the Huang–Rhys factor is 14. That makes the band 0.51 eV wide at half its height in the cold, and 0.57 eV at 300 K. The two states' parabolas cross 1.9 eV up, which is the classical barrier to capture without light. Any error in HSE06's gap passes into these energies. Stiff modes rule the phonons' mean energy, so the Huang–Rhys factor is a lower bound. In our tests in GaN, this method's emission peaks were 0.15 to 0.9 eV too low.", "By this method a hole also traps itself in the perfect crystal, by 0.39 eV, so no more than the rest of its depth binds it to the defect.", "N₂ is taken as no richer than at 1000 K and 1 bar, and all else is at 0 K. With the Fermi level less than 1.46 eV below the conduction-band bottom its energy is below zero, so it would form until it had pushed the Fermi level back. No growth is in equilibrium with so unstable a crystal. Its own atoms' chemical potentials are on average 0.05 eV higher than those that are used, and one element's may be many times that, which would shift the formation energies, but not the levels.", "HSE06 often makes so wide a gap too narrow, by a few tenths of an eV or, in the widest, by over 2 eV, so levels may lie further from one edge or both than is given, and one just inside the true gap may be missed. The edges' error also passes into the formation energies of charged states, and of those with a shallow or localised carrier."]}, "run_times": {"this_property": ["Our DFT code, r²SCAN single point (10 atoms, 60 k-points): 9 s on 4 vCPUs (Intel Xeon).", "Our DFT code, HSE06 single point with band energies (10 atoms, 36 k-points, bands at 5 k-points): 46 s on 16 vCPUs (Intel Xeon).", "Our DFT code, r²SCAN single point with band energies (10 atoms, 126 k-points, bands at 4 k-points): 10 s on 4 vCPUs (Intel Xeon).", "Our DFT code, r²SCAN DFPT Γ-point phonons, permittivity and Born charges with their ground state (10 atoms, 60 k-points, further k-points of its own for the field's response): 19 s on 16 vCPUs (Intel Xeon).", "pydefect, finite-size charge corrections, 13 runs: 2 to 4 s each on 4 vCPUs, summing to 36 s.", "Its runs, timed or not, include those on the perfect crystal, and any on an element, but not those behind its hull of competing phases."]}}